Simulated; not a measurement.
{"formula": "KCuP3O9", "space_group": "P1", "property": "magnetic ground state among collinear orders", "method": {"name": "r²SCAN+U (U = 3 eV on Cu)", "program": "dft", "known_error": "It can choose the wrong order, or give one to a crystal that really has none, and on three antiferromagnets of divalent Cu in our tests, r²SCAN with a U made the strongest coupling 1.3 to 1.9 times the measured one. Its competing phases and elements may have used any of our builds. Put on one zero, their energies agreed within 0.13 meV per atom in nine of ten, but about one magnetic run in fifty ended in another state."}, "notes": ["The moments are spins alone, and a site's is that within a sphere whose radius is about 0.4 of its atom's shortest bond.", "A label such as O1 counts that element's sites, in the structure's order.", "In our tests on ten oxides and oxychlorides of divalent Cu, the gap in r²SCAN with a U missed measured ones by 0.4 eV on average, and was from 1.0 too narrow to 0.4 too wide.", "With a U, an order of the d orbitals can distort a crystal far more than it really does."], "caution": "Some of these results are doubtful; see the notes after them.", "structure": {"cell": {"a": 6.095, "b": 6.397, "c": 6.407, "alpha": 107.96, "beta": 106.86, "gamma": 106.9}, "sites": [["K", "1a", 0, 0, 0], ["Cu", "1a", 0.493, 0.498, 0.4863], ["P", "1a", 0.0173, 0.6049, 0.4576], ["P", "1a", 0.47, 0.0236, 0.5938], ["P", "1a", 0.5946, 0.4665, 0.007], ["O", "1a", 0.1394, 0.4369, 0.3976], ["O", "1a", 0.2223, 0.8754, 0.6246], ["O", "1a", 0.3879, 0.1254, 0.4218], ["O", "1a", 0.4157, 0.3912, 0.1128], ["O", "1a", 0.5553, 0.6009, 0.8581], ["O", "1a", 0.6099, 0.8706, 0.5541], ["O", "1a", 0.6326, 0.2314, 0.864], ["O", "1a", 0.845, 0.5504, 0.5771], ["O", "1a", 0.8766, 0.627, 0.217]], "relaxed_in": "r²SCAN+U (U = 3 eV on Cu)", "starting_structure": "a calculated one from the Open Quantum Materials Database"}, "values": {"magnetic_order": "ferromagnetic", "kind_of_order_is_decided_in_this_method": false, "net_moment_μB_per_formula_unit": 1.0, "magnetisation_T": 0.056, "site_moments_μB": {"Cu": 0.8, "O1": 0.04, "O8": 0.04}}, "ground_state": {"method": "r²SCAN+U", "program": "dft", "energy_above_hull_meV_per_atom": 0}, "notes_on_the_results": {"notes": ["The lowest orders that were compared lie within 1 meV per magnetic atom of each other, so in this method the crystal would order only below about 10 K, if at all, unless other pairs of spins couple more strongly.", "The crystal's relaxation began in space group R3 with 14 atoms in the primitive cell, and didn't keep that symmetry.", "The magnetic order is undecided, since the lowest states are too close to rank with confidence. One of them has opposed spins and no net moment, and the values are for another.", "This is the lowest state found from nine collinear starts. With the full k-points, and relaxed only where that promised a gain, the best other state, in which the share of Cu–Cu pairs that are opposed is all at 6.10 Å and none at 6.40 Å, lies within 0.1 meV per Cu of it.", "The electrons with a U may settle in several states, and this is the lowest that a search found in this cell. The orbitals with a U have less symmetry than the starting structure, and the atoms were free to follow. A run that starts from free atoms' orbitals, with high parallel spins, ends instead in a metal. That lies 37 meV per atom above the lowest state that a search of the orbitals finds, with both on a starting guess that a learned potential had relaxed and DFT hadn't."]}}